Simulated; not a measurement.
{"formula": "Na3AlP3O9N", "space_group": "P2_13", "property": "effective masses", "method": {"name": "r²SCAN without spin–orbit coupling or phonons, as the bare bands' conductivity masses, averaged over each edge's carriers at 300 K", "program": "The DFT code and BoltzTraP2 26.3.1", "known_error": "We have no test on bands as narrow as its holes', whose masses depend strongly on the functional, and whose real carriers often hop as small polarons, while in our tests the electrons' masses of 12 semiconductors were 8% off HSE06's."}, "notes": ["The distance to the next band is the least at one k-point, among the states within 0.1 eV of the edge.", "A density-of-states mass gives the effective density of states at 300 K, and can lie under the conductivity mass where a band isn't parabolic.", "The remaining notes are on the crystal's structure and ground state.", "The gap in r²SCAN is typically 20 to 30% too narrow, by our tests."], "structure": {"cell": {"a": 9.279}, "sites": [["Na", "4a", 0.0102, 0.0102, 0.0102], ["Na", "4a", 0.3917, 0.3917, 0.3917], ["Na", "4a", 0.7992, 0.7992, 0.7992], ["Al", "4a", 0.5813, 0.5813, 0.5813], ["P", "12b", 0.0784, 0.2406, 0.3293], ["O", "12b", 0.0019, 0.1011, 0.3714], ["O", "12b", 0.0315, 0.8457, 0.2349], ["O", "12b", 0.0511, 0.8375, 0.8099], ["N", "4a", 0.1924, 0.1924, 0.1924]], "relaxed_in": "r²SCAN", "starting_structure": "a measured one from the Crystallography Open Database"}, "values": {"electron_mass_mₑ": 0.52, "electron_density_of_states_mass_mₑ": 0.51, "effective_density_of_conduction_states_at_300_K_per_cm3": 9.2e+18, "conduction_bottom_at": "Γ", "distance_to_the_next_conduction_band_eV": 1.67, "hole_mass_mₑ": 25, "hole_density_of_states_mass_mₑ": 21, "effective_density_of_valence_states_at_300_K_per_cm3": 2.4e+21, "valence_top_at": "X", "distance_to_the_next_valence_band_eV": 0.0}, "ground_state": {"method": "r²SCAN", "program": "dft", "energy_above_hull_meV_per_atom": 0, "magnetic_order": "none"}, "notes_on_the_results": {"notes": ["Two bands meet at the valence top, to within 5 meV."]}, "run_times": {"this_property": ["r²SCAN single point with band energies, 5 runs (68 atoms, 3×3×3 k-mesh): from 18 s (bands at 11 k-points) to 6.1 min (bands at 320 k-points) on 16 vCPUs (AMD EPYC), summing to 14 min.", "BoltzTraP2, band interpolation and Boltzmann transport (68 atoms, 13 bands, 93 irreducible k-points): 5 s on 4 vCPUs (AMD EPYC).", "Together these used 3.7 vCPU-hours."]}}